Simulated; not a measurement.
{"formula": "Cs6Au3H2Br", "space_group": "C2/m", "property": "relaxed structure and formation energy", "method": {"name": "r²SCAN+rVV10", "program": "our DFT code"}, "notes": ["A learned potential took the relaxation's first steps, and DFT finished it. No distortion of lower symmetry was looked for, except any that an order of spins or orbitals brings, so the crystal may be unstable against one.", "The values with spin–orbit coupling rest on a further run, with no atom moved. All the others leave it out. In our tests on six compounds, our DFT code and VASP differed by 0.01 eV per atom on average in the coupling's effect on the formation energy.", "The hull is built from a list of measured and predicted phases of these elements, in the same method. Most of those were relaxed by a learned potential and then loosely by DFT, which in a few left the potential's cell as it was.", "In our tests the cohesive energies of 22 transition metals missed by 0.4 eV per atom on average, and a compound carries its elements' errors in proportion.", "A label such as Cs1 counts that element's sites, in the structure's order.", "The formation energy is relative to bcc Cs, fcc Au, H₂ molecules and solid Br₂.", "Our list of phases has no other structure of this formula, so none was compared.", "In our tests on compounds of Rh, Ir, Pd, Pt or Au with oxygen or a halogen, the gap in r²SCAN+rVV10 was typically 30 to 50% narrower than HSE06's, which may itself be too wide."], "values": {"formation_energy_eV_per_atom": -0.522, "energy_above_hull_meV_per_atom": 82, "cohesive_energy_eV_per_atom": 2.38, "band_gap_eV": 2.35, "gap_is_direct": true, "least_direct_gap_eV": 2.35, "density_g_per_cm3": 4.94, "volume_Å3_per_atom": 41.18, "magnetic_order": "none", "formation_energy_with_spin_orbit_eV_per_atom": -0.49, "band_gap_with_spin_orbit_eV": 2.29, "least_direct_gap_with_spin_orbit_eV": 2.29, "dimensions_of_bonding": 3, "is_polar": false, "nearest_neighbours_Å": {"Cs–H": 3.17, "Cs–Au": 3.46, "Cs–Br": 3.5}, "neighbours": {"Cs1": "2 H at 3.35 Å, 1 Br at 3.52 Å and 3 Au (1 at 3.53 and 2 at 3.63 Å)", "Cs2": "3 H (1 at 3.17 and 2 at 3.29 Å) and 3 Au (1 at 3.60 and 2 at 3.61 Å)", "Cs3": "1 H at 3.24 Å, 3 Au (2 at 3.46 and 1 at 3.59 Å) and 2 Br at 3.50 Å", "Au1": "6 Cs (4 at 3.46 and 2 at 3.60 Å) [octahedron, angles 81 to 99°]", "Au2": "6 Cs at 3.53 to 3.63 Å [octahedron, angles 82 to 97°]", "H": "6 Cs at 3.17 to 3.35 Å [HCs₆ octahedron, angles 86 to 95°]", "Br": "6 Cs (4 at 3.50 and 2 at 3.52 Å) [BrCs₆ octahedron, angles 84 to 96°]"}, "lowest_mixture_of_other_formulas": [{"formula": "CsAu", "space_group": "Cmcm", "share_of_atoms": 0.5, "formation_energy_eV_per_atom": -0.321, "structure_is_from": "Alexandria"}, {"formula": "CsH", "space_group": "Pm-3m", "share_of_atoms": 0.333, "formation_energy_eV_per_atom": -0.3, "structure_is_from": "the Materials Project"}, {"formula": "CsBr", "space_group": "Pm-3m", "share_of_atoms": 0.167, "formation_energy_eV_per_atom": -2.06, "structure_is_from": "the Materials Project"}], "energy_above_that_mixture_meV_per_atom": 82}, "structure": {"cell": {"a": 21.356, "b": 4.874, "c": 9.83, "beta": 105.01}, "sites": [["Cs", "4i", 0.1709, 0, 0.6025], ["Cs", "4i", 0.1737, 0, 0.0634], ["Cs", "4i", 0.4843, 0, 0.2382], ["Au", "2a", 0, 0, 0], ["Au", "4i", 0.3419, 0, 0.6771], ["H", "4i", 0.3274, 0, 0.1629], ["Br", "2c", 0, 0, 0.5]], "relaxed_in": "r²SCAN+rVV10", "before_relaxation": {"source": "a calculated one from the Alexandria database", "space_group": "C2/m", "cell": {"a": 21.911, "b": 5.001, "c": 10.128, "beta": 104.38}, "sites": [["Cs", "4i", 0.1689, 0, 0.6025], ["Cs", "4i", 0.1746, 0, 0.0659], ["Cs", "4i", 0.4882, 0, 0.2424], ["Au", "2a", 0, 0, 0], ["Au", "4i", 0.3376, 0, 0.6728], ["H", "4i", 0.3285, 0, 0.1611], ["Br", "2c", 0, 0, 0.5]]}}, "notes_on_the_results": {"notes": ["The CsAu in the mixture lies 4 meV per atom below a measured form, which is in space group Pm-3m (COD 1517937).", "The CsH in the mixture lies 7 meV per atom below a measured form, which is in space group Fm-3m (COD 9008622).", "No moments survive from a start with parallel spins.", "The band gap is direct, at the zone-boundary point k = (1, 0, 0). The valence bands are as high at the zone-boundary point k = (0.5, 0.5, 0), to within 0.01 eV. Here k is in the reciprocal axes of the conventional cell."], "on_the_method": {"known_error": "On compounds with a large volume per atom in our tests, it missed measured formation enthalpies by 0.06 eV per atom and volumes by 1.7% on average. Its competing phases and elements may have used any of our builds. Put on one zero, their energies agreed within 0.13 meV per atom in nine of ten, but about one magnetic run in fifty ended in another state."}}, "run_times": {"relaxation_and_ground_state": ["The learned potential PET-MAD, first guess at the structure, which DFT may not use (12 atoms): 11 s on 4 vCPUs (AMD EPYC).", "Our DFT code, r²SCAN+rVV10 single point, 2 runs (12 atoms): 17 s (15 k-points) and 34 s (24 k-points, spin-polarised) on 4 vCPUs (Intel Xeon).", "Our DFT code, r²SCAN+rVV10 relaxation, 2 runs (12 atoms): 14 s (96 k-points, 2 steps) and 18 s (24 k-points, 7 steps) on 16 vCPUs (Intel Xeon).", "Our DFT code, r²SCAN+rVV10 single point with band energies, 2 runs (12 atoms, 24 k-points): 7 s (bands at 34 k-points) and 15 s (bands at 74 k-points) on 16 vCPUs.", "Our DFT code, r²SCAN+rVV10+SOC single point with band energies (12 atoms, 15 k-points, bands at 7 k-points): 16 s on 16 vCPUs (Intel Xeon).", "Together these used 23 vCPU-minutes."]}}